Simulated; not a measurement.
{"material": "amorphous Si₀.₈Nb₀.₂O₁.₈N₀.₂ on GaN", "family": "amorphous insulators on GaN and silicon carbide", "design": {"channel": "GaN", "host": "Si", "guest": "Nb", "share": 0.2, "nitrogen": 0.1}, "what": "one periodic stack of amorphous Si₀.₈Nb₀.₂O₁.₈N₀.₂ and GaN(0001), with two interfaces", "formula": "Ga120Nb8H18N130O78Si32", "method": "Quenched from the melt with the learned potential PET-MAD, and partly relaxed in r²SCAN with the channel's inner planes held. The barriers use this stack's line-up, HSE06 edges for the channel, and dielectric-dependent PBE0 edges for the vibrating glass. The channel is two mirrored halves, whose backs are capped with hydrogen and face each other across a gap.", "check_against_measurements": {"summary": "Barriers for holes were compared with 18 photoemission values from three groups, mostly of simple oxides on GaN. A change of insulator within one group's values was 0.63 eV off, against 1.03 eV for predicting no change, but among the metal oxides alone it was hardly better than predicting no change. Barriers for electrons failed the same check (1.6 eV off, no better than no change), and oxynitrides, the interface's own dipole and the other properties are unchecked.", "properties": {"barrier for holes": {"bar": "missed, with an error in a change of 0.63 eV, where 0.5 was allowed and predicting no change gives 1.03", "least_change_taken_as_resolved": "0.65 eV"}}, "failed": {"barrier for electrons": "an error in a change of 1.63 eV, against a bar of 0.50 and 1.60 for predicting no change"}}, "known_limit": "Against 12 measured cases on GaN and SiC, ten of this method's conduction edges were within about 0.8 eV, as often high as low. MgO's was about 3 eV too low, and that of an oxide of Al and Ti 1.5 eV too high. So a change in the barrier for electrons between insulators was no better than predicting none.", "caveats": ["By our own rule, a cell is partly crystallised if its cations' strongest Bragg peak is over half a perfect crystal's. Glassy ones have 0.15 to 0.4 of it, and some lie between.", "The hybrid's gaps of these glasses can miss those of real films by about 2 eV either way. Silica's is 9.9 eV against a measured 8.9 (Afanas'ev and Stesmans, 2000), and MgO's barriers on GaN are 2.3 eV for holes and 0.1 for electrons, against a measured 1.2 and 2.8 (Supardan and colleagues, 2019)."], "against_photoemission": "This very pair wasn't compared. In the check's SiO₂ on GaN, the barrier for holes is within 0.1 eV of the median of 2 series of measurements (whose values span 1.2 eV). Nitrogen moves the valence edge, and this design may miss by another amount.", "quench_ps": 13.8, "partly_crystallised": false, "strongest_bragg_peak_of_the_cations": 0.245, "barriers_ev": {"electrons": 2.429, "holes": 0.808}, "r2scan_gap_at_one_k_point_ev": 1.086, "largest_force_left_ev_angstrom": 0.091, "structure_from_learned_potential": {"lattice_angstrom": [[9.567, 5.524, 0.0], [-9.567, 5.524, 0.0], [0.0, 0.0, 49.374]], "sites_fractional": [["Ga", 0.0004, 0.5072, 0.5696], ["Ga", 0.159, 0.8374, 0.5673], ["Ga", 0.9846, 0.0021, 0.5725], ["Ga", 0.1505, 0.3322, 0.573], ["Ga", 0.3294, 0.674, 0.568], ["Ga", 0.3259, 0.1685, 0.5616], ["Ga", 0.4934, 0.5002, 0.5679], ["Ga", 0.6569, 0.8338, 0.5658], ["Ga", 0.4966, 0.0037, 0.5663], ["Ga", 0.6656, 0.3351, 0.5661], ["Ga", 0.8235, 0.6684, 0.5717], ["Ga", 0.8239, 0.1693, 0.5659], ["N", 0.1648, 0.6724, 0.5544], ["N", 0.328, 0.0033, 0.5545], ["N", 0.1572, 0.168, 0.5574], ["N", 0.3231, 0.4991, 0.5587], ["N", 0.4908, 0.8348, 0.553], ["N", 0.494, 0.3353, 0.5546], ["N", 0.6594, 0.6646, 0.5544], ["N", 0.8249, 0.0001, 0.5544], ["N", 0.6591, 0.1693, 0.5533], ["N", 0.8333, 0.5072, 0.5562], ["N", 0.9889, 0.8374, 0.5575], ["N", 0.9959, 0.3395, 0.5552], ["Ga", 0.1664, 0.6668, 0.5155], ["Ga", 0.3328, 0.9988, 0.5147], ["Ga", 0.1622, 0.1666, 0.5162], ["Ga", 0.3311, 0.4995, 0.5169], ["Ga", 0.4988, 0.8329, 0.5147], ["Ga", 0.5008, 0.335, 0.5147], ["Ga", 0.6668, 0.6664, 0.5156], ["Ga", 0.8328, 0.9998, 0.5156], ["Ga", 0.6662, 0.1668, 0.5146], ["Ga", 0.8352, 0.5026, 0.5164], ["Ga", 0.9969, 0.8337, 0.517], ["Ga", 0.0002, 0.3352, 0.5161], ["N", 0.0, 0.5, 0.5027], ["N", 0.1667, 0.8333, 0.5027], ["N", 0.0, 0.0, 0.5027], ["N", 0.1667, 0.3333, 0.5027], ["N", 0.3333, 0.6667, 0.5027], ["N", 0.3333, 0.1667, 0.5027], ["N", 0.5, 0.5, 0.5027], ["N", 0.6667, 0.8333, 0.5027], ["N", 0.5, 0.0, 0.5027], ["N", 0.6667, 0.3333, 0.5027], ["N", 0.8333, 0.6667, 0.5027], ["N", 0.8333, 0.1667, 0.5027], ["Ga", 0.0, 0.5, 0.4631], ["Ga", 0.1667, 0.8333, 0.4631], ["Ga", 0.0, 0.0, 0.4631], ["Ga", 0.1667, 0.3333, 0.4631], ["Ga", 0.3333, 0.6667, 0.4631], ["Ga", 0.3333, 0.1667, 0.4631], ["Ga", 0.5, 0.5, 0.4631], ["Ga", 0.6667, 0.8333, 0.4631], ["Ga", 0.5, 0.0, 0.4631], ["Ga", 0.6667, 0.3333, 0.4631], ["Ga", 0.8333, 0.6667, 0.4631], ["Ga", 0.8333, 0.1667, 0.4631], ["N", 0.1667, 0.6667, 0.4501], ["N", 0.3333, 1.0, 0.4501], ["N", 0.1667, 0.1667, 0.4501], ["N", 0.3333, 0.5, 0.4501], ["N", 0.5, 0.8333, 0.4501], ["N", 0.5, 0.3333, 0.4501], ["N", 0.6667, 0.6667, 0.4501], ["N", 0.8333, 1.0, 0.4501], ["N", 0.6667, 0.1667, 0.4501], ["N", 0.8333, 0.5, 0.4501], ["N", 0.0, 0.8333, 0.4501], ["N", 1.0, 0.3333, 0.4501], ["Ga", 0.1667, 0.6667, 0.4105], ["Ga", 0.3333, 1.0, 0.4105], ["Ga", 0.1667, 0.1667, 0.4105], ["Ga", 0.3333, 0.5, 0.4105], ["Ga", 0.5, 0.8333, 0.4105], ["Ga", 0.5, 0.3333, 0.4105], ["Ga", 0.6667, 0.6667, 0.4105], ["Ga", 0.8333, 1.0, 0.4105], ["Ga", 0.6667, 0.1667, 0.4105], ["Ga", 0.8333, 0.5, 0.4105], ["Ga", 0.0, 0.8333, 0.4105], ["Ga", 1.0, 0.3333, 0.4105], ["N", 0.0, 0.5, 0.3975], ["N", 0.1667, 0.8333, 0.3975], ["N", 0.0, 0.0, 0.3975], ["N", 0.1667, 0.3333, 0.3975], ["N", 0.3333, 0.6667, 0.3975], ["N", 0.3333, 0.1667, 0.3975], ["N", 0.5, 0.5, 0.3975], ["N", 0.6667, 0.8333, 0.3975], ["N", 0.5, 0.0, 0.3975], ["N", 0.6667, 0.3333, 0.3975], ["N", 0.8333, 0.6667, 0.3975], ["N", 0.8333, 0.1667, 0.3975], ["Ga", 0.0, 0.5, 0.3579], ["Ga", 0.1667, 0.8333, 0.3579], ["Ga", 0.0, 0.0, 0.3579], ["Ga", 0.1667, 0.3333, 0.3579], ["Ga", 0.3333, 0.6667, 0.3579], ["Ga", 0.3333, 0.1667, 0.3579], ["Ga", 0.5, 0.5, 0.3579], ["Ga", 0.6667, 0.8333, 0.3579], ["Ga", 0.5, 0.0, 0.3579], ["Ga", 0.6667, 0.3333, 0.3579], ["Ga", 0.8333, 0.6667, 0.3579], ["Ga", 0.8333, 0.1667, 0.3579], ["N", 0.1667, 0.6667, 0.3449], ["N", 0.3333, 1.0, 0.3449], ["N", 0.1667, 0.1667, 0.3449], ["N", 0.3333, 0.5, 0.3449], ["N", 0.5, 0.8333, 0.3449], ["N", 0.5, 0.3333, 0.3449], ["N", 0.6667, 0.6667, 0.3449], ["N", 0.8333, 1.0, 0.3449], ["N", 0.6667, 0.1667, 0.3449], ["N", 0.8333, 0.5, 0.3449], ["N", 0.0, 0.8333, 0.3449], ["N", 1.0, 0.3333, 0.3449], ["H", 0.3333, 1.0, 0.3242], ["H", 0.1667, 0.1667, 0.3242], ["H", 0.3333, 0.5, 0.3242], ["H", 0.5, 0.8333, 0.3242], ["H", 0.6667, 0.6667, 0.3242], ["H", 0.6667, 0.1667, 0.3242], ["H", 0.8333, 0.5, 0.3242], ["H", 0.0, 0.8333, 0.3242], ["H", 1.0, 0.3333, 0.3242], ["Ga", 0.0055, 0.5027, 0.0031], ["Ga", 0.16, 0.8244, 0.0012], ["Ga", 0.0094, 0.0068, 0.9993], ["Ga", 0.1736, 0.333, 0.0014], ["Ga", 0.3421, 0.6659, 0.0058], ["Ga", 0.3397, 0.1656, 0.0006], ["Ga", 0.506, 0.4933, 0.9992], ["Ga", 0.6819, 0.838, 0.9956], ["Ga", 0.5029, 0.9909, 0.9965], ["Ga", 0.6656, 0.3268, 0.0007], ["Ga", 0.8422, 0.6701, 0.0038], ["Ga", 0.8371, 0.1639, 0.0008], ["N", 0.1738, 0.6638, 0.014], ["N", 0.3341, 0.9894, 0.0114], ["N", 0.1739, 0.1688, 0.0142], ["N", 0.3419, 0.4997, 0.0132], ["N", 0.5112, 0.8305, 0.0124], ["N", 0.5038, 0.3303, 0.0151], ["N", 0.6715, 0.6665, 0.0112], ["N", 0.8405, 0.0002, 0.0131], ["N", 0.6668, 0.1589, 0.012], ["N", 0.8373, 0.4993, 0.0123], ["N", 0.0022, 0.838, 0.0144], ["N", 0.0028, 0.3356, 0.0134], ["Ga", 0.1673, 0.6668, 0.054], ["Ga", 0.3346, 0.9993, 0.0518], ["Ga", 0.1674, 0.1662, 0.0529], ["Ga", 0.3346, 0.4985, 0.0532], ["Ga", 0.5039, 0.8355, 0.0525], ["Ga", 0.4998, 0.3328, 0.0533], ["Ga", 0.6659, 0.6674, 0.0519], ["Ga", 0.8342, 0.9993, 0.0522], ["Ga", 0.6663, 0.1649, 0.052], ["Ga", 0.8326, 0.4989, 0.0533], ["Ga", 0.0006, 0.8355, 0.0536], ["Ga", 0.9999, 0.3325, 0.0531], ["N", 0.0, 0.5, 0.0656], ["N", 0.1667, 0.8333, 0.0656], ["N", 0.0, 0.0, 0.0656], ["N", 0.1667, 0.3333, 0.0656], ["N", 0.3333, 0.6667, 0.0656], ["N", 0.3333, 0.1667, 0.0656], ["N", 0.5, 0.5, 0.0656], ["N", 0.6667, 0.8333, 0.0656], ["N", 0.5, 0.0, 0.0656], ["N", 0.6667, 0.3333, 0.0656], ["N", 0.8333, 0.6667, 0.0656], ["N", 0.8333, 0.1667, 0.0656], ["Ga", 0.0, 0.5, 0.1052], ["Ga", 0.1667, 0.8333, 0.1052], ["Ga", 0.0, 0.0, 0.1052], ["Ga", 0.1667, 0.3333, 0.1052], ["Ga", 0.3333, 0.6667, 0.1052], ["Ga", 0.3333, 0.1667, 0.1052], ["Ga", 0.5, 0.5, 0.1052], ["Ga", 0.6667, 0.8333, 0.1052], ["Ga", 0.5, 0.0, 0.1052], ["Ga", 0.6667, 0.3333, 0.1052], ["Ga", 0.8333, 0.6667, 0.1052], ["Ga", 0.8333, 0.1667, 0.1052], ["N", 0.1667, 0.6667, 0.1182], ["N", 0.3333, 1.0, 0.1182], ["N", 0.1667, 0.1667, 0.1182], ["N", 0.3333, 0.5, 0.1182], ["N", 0.5, 0.8333, 0.1182], ["N", 0.5, 0.3333, 0.1182], ["N", 0.6667, 0.6667, 0.1182], ["N", 0.8333, 1.0, 0.1182], ["N", 0.6667, 0.1667, 0.1182], ["N", 0.8333, 0.5, 0.1182], ["N", 0.0, 0.8333, 0.1182], ["N", 1.0, 0.3333, 0.1182], ["Ga", 0.1667, 0.6667, 0.1578], ["Ga", 0.3333, 1.0, 0.1578], ["Ga", 0.1667, 0.1667, 0.1578], ["Ga", 0.3333, 0.5, 0.1578], ["Ga", 0.5, 0.8333, 0.1578], ["Ga", 0.5, 0.3333, 0.1578], ["Ga", 0.6667, 0.6667, 0.1578], ["Ga", 0.8333, 1.0, 0.1578], ["Ga", 0.6667, 0.1667, 0.1578], ["Ga", 0.8333, 0.5, 0.1578], ["Ga", 0.0, 0.8333, 0.1578], ["Ga", 1.0, 0.3333, 0.1578], ["N", 0.0, 0.5, 0.1708], ["N", 0.1667, 0.8333, 0.1708], ["N", 0.0, 0.0, 0.1708], ["N", 0.1667, 0.3333, 0.1708], ["N", 0.3333, 0.6667, 0.1708], ["N", 0.3333, 0.1667, 0.1708], ["N", 0.5, 0.5, 0.1708], ["N", 0.6667, 0.8333, 0.1708], ["N", 0.5, 0.0, 0.1708], ["N", 0.6667, 0.3333, 0.1708], ["N", 0.8333, 0.6667, 0.1708], ["N", 0.8333, 0.1667, 0.1708], ["Ga", 0.0, 0.5, 0.2104], ["Ga", 0.1667, 0.8333, 0.2104], ["Ga", 0.0, 0.0, 0.2104], ["Ga", 0.1667, 0.3333, 0.2104], ["Ga", 0.3333, 0.6667, 0.2104], ["Ga", 0.3333, 0.1667, 0.2104], ["Ga", 0.5, 0.5, 0.2104], ["Ga", 0.6667, 0.8333, 0.2104], ["Ga", 0.5, 0.0, 0.2104], ["Ga", 0.6667, 0.3333, 0.2104], ["Ga", 0.8333, 0.6667, 0.2104], ["Ga", 0.8333, 0.1667, 0.2104], ["N", 0.1667, 0.6667, 0.2234], ["N", 0.3333, 1.0, 0.2234], ["N", 0.1667, 0.1667, 0.2234], ["N", 0.3333, 0.5, 0.2234], ["N", 0.5, 0.8333, 0.2234], ["N", 0.5, 0.3333, 0.2234], ["N", 0.6667, 0.6667, 0.2234], ["N", 0.8333, 1.0, 0.2234], ["N", 0.6667, 0.1667, 0.2234], ["N", 0.8333, 0.5, 0.2234], ["N", 0.0, 0.8333, 0.2234], ["N", 1.0, 0.3333, 0.2234], ["H", 0.3333, 1.0, 0.244], ["H", 0.1667, 0.1667, 0.244], ["H", 0.3333, 0.5, 0.244], ["H", 0.5, 0.8333, 0.244], ["H", 0.6667, 0.6667, 0.244], ["H", 0.6667, 0.1667, 0.244], ["H", 0.8333, 0.5, 0.244], ["H", 0.0, 0.8333, 0.244], ["H", 1.0, 0.3333, 0.244], ["Si", 0.0893, 0.119, 0.8992], ["Nb", 0.9977, 0.216, 0.8352], ["O", 0.7408, 0.1675, 0.7445], ["O", 0.1025, 0.1203, 0.7571], ["O", 0.6431, 0.6181, 0.841], ["O", 0.6766, 0.2275, 0.665], ["O", 0.3004, 0.932, 0.7844], ["O", 0.9352, 0.0114, 0.8418], ["O", 0.4601, 0.7197, 0.9253], ["O", 0.4194, 0.5446, 0.8128], ["Si", 0.5888, 0.0383, 0.8943], ["Si", 0.436, 0.8461, 0.9368], ["O", 0.072, 0.8408, 0.8363], ["Si", 0.022, 0.2935, 0.9495], ["O", 0.7254, 0.8982, 0.747], ["O", 0.9173, 0.4823, 0.7317], ["Si", 0.1533, 0.4088, 0.8779], ["O", 0.0093, 0.2029, 0.9231], ["O", 0.4593, 0.2652, 0.6825], ["O", 0.5764, 0.9823, 0.8634], ["O", 0.9509, 0.0273, 0.6082], ["Nb", 0.6568, 0.0091, 0.7293], ["O", 0.1837, 0.9234, 0.9359], ["N", 0.2464, 0.3985, 0.7702], ["O", 0.6749, 0.4311, 0.7538], ["O", 0.0486, 0.5563, 0.6054], ["O", 0.8435, 0.7165, 0.8751], ["Si", 0.3603, 0.2961, 0.7025], ["O", 0.6555, 0.4428, 0.8744], ["O", 0.75, 0.8634, 0.961], ["O", 0.1663, 0.3542, 0.9654], ["Si", 0.1403, 0.0584, 0.7302], ["O", 0.8898, 0.1633, 0.6494], ["O", 0.0727, 0.549, 0.689], ["O", 0.5738, 0.8076, 0.8259], ["N", 0.5949, 0.7859, 0.6016], ["O", 0.9821, 0.2049, 0.7955], ["Nb", 0.6898, 0.7164, 0.753], ["O", 0.7113, 0.4274, 0.6999], ["N", 0.707, 0.0203, 0.913], ["O", 0.6442, 0.322, 0.9648], ["Si", 0.7943, 0.1825, 0.6719], ["O", 0.8823, 0.1667, 0.9647], ["O", 0.8218, 0.1776, 0.6019], ["O", 0.1047, 0.6468, 0.8012], ["O", 0.499, 0.7862, 0.7033], ["Si", 0.681, 0.5991, 0.8717], ["O", 0.5805, 0.6648, 0.6487], ["O", 0.6809, 0.7022, 0.791], ["Si", 0.9718, 0.487, 0.9164], ["O", 0.6487, 0.4426, 0.6496], ["O", 0.5128, 0.4919, 0.6076], ["N", 0.9336, 0.964, 0.9026], ["Si", 0.4987, 0.8534, 0.616], ["O", 0.2044, 0.1564, 0.7036], ["O", 0.9961, 0.426, 0.9452], ["O", 0.3337, 0.4278, 0.6962], ["O", 0.5339, 0.3366, 0.9201], ["Si", 0.1224, 0.2325, 0.7802], ["Si", 0.1355, 0.7643, 0.9429], ["Nb", 0.1984, 0.8114, 0.814], ["O", 0.2171, 0.1679, 0.9204], ["O", 0.4839, 0.1701, 0.7619], ["Nb", 0.6235, 0.8111, 0.6741], ["O", 0.1368, 0.4132, 0.8453], ["O", 0.615, 0.1938, 0.8904], ["N", 0.3586, 0.1729, 0.9631], ["Si", 0.7809, 0.4996, 0.7285], ["O", 0.2611, 0.8066, 0.6981], ["N", 0.4541, 0.9377, 0.738], ["Si", 0.5078, 0.3264, 0.7584], ["O", 0.1504, 0.0411, 0.876], ["O", 0.3463, 0.8256, 0.8353], ["O", 0.512, 0.6143, 0.7441], ["O", 0.5041, 0.4617, 0.9634], ["O", 0.5277, 0.9405, 0.9623], ["N", 0.8109, 0.6695, 0.7297], ["O", 0.6542, 0.3424, 0.6025], ["Si", 0.1672, 0.7049, 0.6171], ["Si", 0.6527, 0.3475, 0.8996], ["O", 0.4415, 0.9409, 0.9111], ["O", 0.1683, 0.8378, 0.6038], ["Si", 0.5794, 0.6689, 0.8178], ["Nb", 0.2991, 0.4718, 0.7331], ["Si", 0.9952, 0.427, 0.7112], ["O", 0.3275, 0.7191, 0.6087], ["O", 0.8089, 0.4255, 0.9122], ["Si", 0.2067, 0.0748, 0.9463], ["O", 0.8496, 0.2125, 0.845], ["N", 0.7653, 0.6447, 0.6095], ["Si", 0.3697, 0.0096, 0.7561], ["O", 0.277, 0.7578, 0.9498], ["O", 0.046, 0.4472, 0.8927], ["Si", 0.5077, 0.3238, 0.9524], ["O", 0.5064, 0.9875, 0.6024], ["O", 0.993, 0.9328, 0.7207], ["N", 0.4066, 0.3403, 0.735], ["O", 0.4807, 0.3785, 0.7875], ["Si", 0.6575, 0.4696, 0.6176], ["O", 0.0995, 0.2984, 0.6089], ["O", 0.4296, 0.7149, 0.8713], ["O", 0.164, 0.7219, 0.6494], ["Si", 0.9003, 0.7909, 0.7037], ["Si", 0.4838, 0.8351, 0.8487], ["Si", 0.4445, 0.6349, 0.8972], ["Si", 0.366, 0.7894, 0.7181], ["Si", 0.1205, 0.7069, 0.6806], ["O", 0.063, 0.0298, 0.9637], ["Si", 0.6238, 0.3359, 0.674], ["O", 0.8908, 0.2894, 0.6948], ["O", 0.7081, 0.0333, 0.6898], ["O", 0.5467, 0.8876, 0.647], ["Si", 0.6235, 0.6683, 0.617], ["O", 0.2229, 0.2492, 0.808], ["O", 0.0992, 0.2378, 0.8768], ["Nb", 0.9817, 0.9013, 0.8626], ["O", 0.5816, 0.62, 0.8933], ["O", 0.0483, 0.7171, 0.9716], ["N", 0.7783, 0.8122, 0.687], ["O", 0.9992, 0.7461, 0.6869], ["Nb", 0.8348, 0.0003, 0.9316], ["O", 0.0473, 0.6556, 0.9193], ["O", 0.2948, 0.6455, 0.7347], ["O", 0.2413, 0.9978, 0.7384], ["Si", 0.3523, 0.4005, 0.7961], ["O", 0.299, 0.4846, 0.8947], ["O", 0.1029, 0.3893, 0.7261], ["Si", 0.9449, 0.1676, 0.6174]]}, "structure_after_r2scan": {"lattice_angstrom": [[9.567, 5.524, 0.0], [-9.567, 5.524, 0.0], [0.0, 0.0, 49.374]], "sites_fractional": [["Ga", 0.0032, 0.5051, 0.5697], ["Ga", 0.1618, 0.8348, 0.5681], ["Ga", 0.9879, 0.0001, 0.5719], ["Ga", 0.1536, 0.3302, 0.5726], ["Ga", 0.3315, 0.6721, 0.5685], ["Ga", 0.3287, 0.1671, 0.5621], ["Ga", 0.4973, 0.4995, 0.5688], ["Ga", 0.6593, 0.8313, 0.5663], ["Ga", 0.4997, 0.0009, 0.5674], ["Ga", 0.6678, 0.3334, 0.5661], ["Ga", 0.8266, 0.6655, 0.5715], ["Ga", 0.8269, 0.1675, 0.5666], ["N", 0.1673, 0.6708, 0.5545], ["N", 0.331, 0.0015, 0.5552], ["N", 0.16, 0.1664, 0.5569], ["N", 0.3267, 0.498, 0.5588], ["N", 0.4933, 0.8327, 0.5534], ["N", 0.4964, 0.3345, 0.5548], ["N", 0.6621, 0.6629, 0.5545], ["N", 0.827, 0.9984, 0.5545], ["N", 0.6614, 0.1668, 0.5538], ["N", 0.836, 0.5049, 0.556], ["N", 0.9926, 0.8355, 0.5575], ["N", 0.9982, 0.3377, 0.5552], ["Ga", 0.1667, 0.6667, 0.5157], ["Ga", 0.3332, 0.9984, 0.5152], ["Ga", 0.1629, 0.1665, 0.5162], ["Ga", 0.3318, 0.4995, 0.5171], ["Ga", 0.4991, 0.8328, 0.515], ["Ga", 0.5009, 0.3351, 0.5149], ["Ga", 0.667, 0.6663, 0.5158], ["Ga", 0.8327, 0.9996, 0.5157], ["Ga", 0.6664, 0.1663, 0.515], ["Ga", 0.8356, 0.5024, 0.5164], ["Ga", 0.9976, 0.8335, 0.5171], ["Ga", 0.0003, 0.335, 0.5163], ["N", 0.0, 0.5, 0.5027], ["N", 0.1667, 0.8333, 0.5027], ["N", 0.0, 0.0, 0.5027], ["N", 0.1667, 0.3333, 0.5027], ["N", 0.3333, 0.6667, 0.5027], ["N", 0.3333, 0.1667, 0.5027], ["N", 0.5, 0.5, 0.5027], ["N", 0.6667, 0.8333, 0.5027], ["N", 0.5, 0.0, 0.5027], ["N", 0.6667, 0.3333, 0.5027], ["N", 0.8333, 0.6667, 0.5027], ["N", 0.8333, 0.1667, 0.5027], ["Ga", 0.0, 0.5, 0.4631], ["Ga", 0.1667, 0.8333, 0.4631], ["Ga", 0.0, 0.0, 0.4631], ["Ga", 0.1667, 0.3333, 0.4631], ["Ga", 0.3333, 0.6667, 0.4631], ["Ga", 0.3333, 0.1667, 0.4631], ["Ga", 0.5, 0.5, 0.4631], ["Ga", 0.6667, 0.8333, 0.4631], ["Ga", 0.5, 0.0, 0.4631], ["Ga", 0.6667, 0.3333, 0.4631], ["Ga", 0.8333, 0.6667, 0.4631], ["Ga", 0.8333, 0.1667, 0.4631], ["N", 0.1667, 0.6667, 0.4501], ["N", 0.3333, 1.0, 0.4501], ["N", 0.1667, 0.1667, 0.4501], ["N", 0.3333, 0.5, 0.4501], ["N", 0.5, 0.8333, 0.4501], ["N", 0.5, 0.3333, 0.4501], ["N", 0.6667, 0.6667, 0.4501], ["N", 0.8333, 1.0, 0.4501], ["N", 0.6667, 0.1667, 0.4501], ["N", 0.8333, 0.5, 0.4501], ["N", 0.0, 0.8333, 0.4501], ["N", 1.0, 0.3333, 0.4501], ["Ga", 0.1667, 0.6667, 0.4105], ["Ga", 0.3333, 1.0, 0.4105], ["Ga", 0.1667, 0.1667, 0.4105], ["Ga", 0.3333, 0.5, 0.4105], ["Ga", 0.5, 0.8333, 0.4105], ["Ga", 0.5, 0.3333, 0.4105], ["Ga", 0.6667, 0.6667, 0.4105], ["Ga", 0.8333, 1.0, 0.4105], ["Ga", 0.6667, 0.1667, 0.4105], ["Ga", 0.8333, 0.5, 0.4105], ["Ga", 0.0, 0.8333, 0.4105], ["Ga", 1.0, 0.3333, 0.4105], ["N", 0.0, 0.5, 0.3975], ["N", 0.1667, 0.8333, 0.3975], ["N", 0.0, 0.0, 0.3975], ["N", 0.1667, 0.3333, 0.3975], ["N", 0.3333, 0.6667, 0.3975], ["N", 0.3333, 0.1667, 0.3975], ["N", 0.5, 0.5, 0.3975], ["N", 0.6667, 0.8333, 0.3975], ["N", 0.5, 0.0, 0.3975], ["N", 0.6667, 0.3333, 0.3975], ["N", 0.8333, 0.6667, 0.3975], ["N", 0.8333, 0.1667, 0.3975], ["Ga", 0.0, 0.5, 0.3579], ["Ga", 0.1667, 0.8333, 0.3579], ["Ga", 0.0, 0.0, 0.3579], ["Ga", 0.1667, 0.3333, 0.3579], ["Ga", 0.3333, 0.6667, 0.3579], ["Ga", 0.3333, 0.1667, 0.3579], ["Ga", 0.5, 0.5, 0.3579], ["Ga", 0.6667, 0.8333, 0.3579], ["Ga", 0.5, 0.0, 0.3579], ["Ga", 0.6667, 0.3333, 0.3579], ["Ga", 0.8333, 0.6667, 0.3579], ["Ga", 0.8333, 0.1667, 0.3579], ["N", 0.1667, 0.6667, 0.3449], ["N", 0.3333, 1.0, 0.3449], ["N", 0.1667, 0.1667, 0.3449], ["N", 0.3333, 0.5, 0.3449], ["N", 0.5, 0.8333, 0.3449], ["N", 0.5, 0.3333, 0.3449], ["N", 0.6667, 0.6667, 0.3449], ["N", 0.8333, 1.0, 0.3449], ["N", 0.6667, 0.1667, 0.3449], ["N", 0.8333, 0.5, 0.3449], ["N", 0.0, 0.8333, 0.3449], ["N", 1.0, 0.3333, 0.3449], ["H", 0.3333, 1.0, 0.3242], ["H", 0.1667, 0.1667, 0.3242], ["H", 0.3333, 0.5, 0.3242], ["H", 0.5, 0.8333, 0.3242], ["H", 0.6667, 0.6667, 0.3242], ["H", 0.6667, 0.1667, 0.3242], ["H", 0.8333, 0.5, 0.3242], ["H", 0.0, 0.8333, 0.3242], ["H", 1.0, 0.3333, 0.3242], ["Ga", 0.004, 0.501, 0.0024], ["Ga", 0.1583, 0.8247, 0.0008], ["Ga", 0.0091, 0.0074, 0.9995], ["Ga", 0.1717, 0.333, 0.0008], ["Ga", 0.3412, 0.6668, 0.0048], ["Ga", 0.3385, 0.1666, 0.9998], ["Ga", 0.506, 0.4942, 0.9985], ["Ga", 0.6811, 0.838, 0.9952], ["Ga", 0.5004, 0.991, 0.9961], ["Ga", 0.6644, 0.3272, 0.0002], ["Ga", 0.8455, 0.6716, 0.0018], ["Ga", 0.8351, 0.1631, 0.0006], ["N", 0.1722, 0.6639, 0.0135], ["N", 0.3325, 0.9901, 0.0111], ["N", 0.1741, 0.1706, 0.0141], ["N", 0.3409, 0.5003, 0.0127], ["N", 0.5103, 0.8312, 0.0121], ["N", 0.5028, 0.3307, 0.0148], ["N", 0.6733, 0.6668, 0.0107], ["N", 0.8399, 0.0004, 0.0131], ["N", 0.665, 0.159, 0.0119], ["N", 0.8369, 0.4996, 0.0121], ["N", 0.0022, 0.8387, 0.0146], ["N", 0.0014, 0.3348, 0.0135], ["Ga", 0.1672, 0.6668, 0.0536], ["Ga", 0.3342, 0.9994, 0.0514], ["Ga", 0.1677, 0.1667, 0.0527], ["Ga", 0.3346, 0.4987, 0.0527], ["Ga", 0.5038, 0.8354, 0.0521], ["Ga", 0.4996, 0.3328, 0.0529], ["Ga", 0.6668, 0.6674, 0.0513], ["Ga", 0.8342, 0.9993, 0.052], ["Ga", 0.6658, 0.1649, 0.0517], ["Ga", 0.8325, 0.4993, 0.0528], ["Ga", 0.0001, 0.8352, 0.0534], ["Ga", 0.9998, 0.3326, 0.0529], ["N", 0.0, 0.5, 0.0656], ["N", 0.1667, 0.8333, 0.0656], ["N", 0.0, 0.0, 0.0656], ["N", 0.1667, 0.3333, 0.0656], ["N", 0.3333, 0.6667, 0.0656], ["N", 0.3333, 0.1667, 0.0656], ["N", 0.5, 0.5, 0.0656], ["N", 0.6667, 0.8333, 0.0656], ["N", 0.5, 0.0, 0.0656], ["N", 0.6667, 0.3333, 0.0656], ["N", 0.8333, 0.6667, 0.0656], ["N", 0.8333, 0.1667, 0.0656], ["Ga", 0.0, 0.5, 0.1052], ["Ga", 0.1667, 0.8333, 0.1052], ["Ga", 0.0, 0.0, 0.1052], ["Ga", 0.1667, 0.3333, 0.1052], ["Ga", 0.3333, 0.6667, 0.1052], ["Ga", 0.3333, 0.1667, 0.1052], ["Ga", 0.5, 0.5, 0.1052], ["Ga", 0.6667, 0.8333, 0.1052], ["Ga", 0.5, 0.0, 0.1052], ["Ga", 0.6667, 0.3333, 0.1052], ["Ga", 0.8333, 0.6667, 0.1052], ["Ga", 0.8333, 0.1667, 0.1052], ["N", 0.1667, 0.6667, 0.1182], ["N", 0.3333, 1.0, 0.1182], ["N", 0.1667, 0.1667, 0.1182], ["N", 0.3333, 0.5, 0.1182], ["N", 0.5, 0.8333, 0.1182], ["N", 0.5, 0.3333, 0.1182], ["N", 0.6667, 0.6667, 0.1182], ["N", 0.8333, 1.0, 0.1182], ["N", 0.6667, 0.1667, 0.1182], ["N", 0.8333, 0.5, 0.1182], ["N", 0.0, 0.8333, 0.1182], ["N", 1.0, 0.3333, 0.1182], ["Ga", 0.1667, 0.6667, 0.1578], ["Ga", 0.3333, 1.0, 0.1578], ["Ga", 0.1667, 0.1667, 0.1578], ["Ga", 0.3333, 0.5, 0.1578], ["Ga", 0.5, 0.8333, 0.1578], ["Ga", 0.5, 0.3333, 0.1578], ["Ga", 0.6667, 0.6667, 0.1578], ["Ga", 0.8333, 1.0, 0.1578], ["Ga", 0.6667, 0.1667, 0.1578], ["Ga", 0.8333, 0.5, 0.1578], ["Ga", 0.0, 0.8333, 0.1578], ["Ga", 1.0, 0.3333, 0.1578], ["N", 0.0, 0.5, 0.1708], ["N", 0.1667, 0.8333, 0.1708], ["N", 0.0, 0.0, 0.1708], ["N", 0.1667, 0.3333, 0.1708], ["N", 0.3333, 0.6667, 0.1708], ["N", 0.3333, 0.1667, 0.1708], ["N", 0.5, 0.5, 0.1708], ["N", 0.6667, 0.8333, 0.1708], ["N", 0.5, 0.0, 0.1708], ["N", 0.6667, 0.3333, 0.1708], ["N", 0.8333, 0.6667, 0.1708], ["N", 0.8333, 0.1667, 0.1708], ["Ga", 0.0, 0.5, 0.2104], ["Ga", 0.1667, 0.8333, 0.2104], ["Ga", 0.0, 0.0, 0.2104], ["Ga", 0.1667, 0.3333, 0.2104], ["Ga", 0.3333, 0.6667, 0.2104], ["Ga", 0.3333, 0.1667, 0.2104], ["Ga", 0.5, 0.5, 0.2104], ["Ga", 0.6667, 0.8333, 0.2104], ["Ga", 0.5, 0.0, 0.2104], ["Ga", 0.6667, 0.3333, 0.2104], ["Ga", 0.8333, 0.6667, 0.2104], ["Ga", 0.8333, 0.1667, 0.2104], ["N", 0.1667, 0.6667, 0.2234], ["N", 0.3333, 1.0, 0.2234], ["N", 0.1667, 0.1667, 0.2234], ["N", 0.3333, 0.5, 0.2234], ["N", 0.5, 0.8333, 0.2234], ["N", 0.5, 0.3333, 0.2234], ["N", 0.6667, 0.6667, 0.2234], ["N", 0.8333, 1.0, 0.2234], ["N", 0.6667, 0.1667, 0.2234], ["N", 0.8333, 0.5, 0.2234], ["N", 0.0, 0.8333, 0.2234], ["N", 1.0, 0.3333, 0.2234], ["H", 0.3333, 1.0, 0.244], ["H", 0.1667, 0.1667, 0.244], ["H", 0.3333, 0.5, 0.244], ["H", 0.5, 0.8333, 0.244], ["H", 0.6667, 0.6667, 0.244], ["H", 0.6667, 0.1667, 0.244], ["H", 0.8333, 0.5, 0.244], ["H", 0.0, 0.8333, 0.244], ["H", 1.0, 0.3333, 0.244], ["Si", 0.0802, 0.1168, 0.8989], ["Nb", 0.9988, 0.215, 0.8348], ["O", 0.749, 0.162, 0.7439], ["O", 0.1256, 0.1152, 0.7584], ["O", 0.6687, 0.6623, 0.845], ["O", 0.7001, 0.2282, 0.6658], ["O", 0.3041, 0.9091, 0.7855], ["O", 0.9289, 0.0102, 0.8426], ["O", 0.4506, 0.7169, 0.9256], ["O", 0.4379, 0.5247, 0.8175], ["Si", 0.573, 0.0327, 0.8923], ["Si", 0.4241, 0.8437, 0.9358], ["O", 0.0635, 0.8424, 0.8354], ["Si", 0.0129, 0.2936, 0.949], ["O", 0.742, 0.8945, 0.7484], ["O", 0.9382, 0.4729, 0.7329], ["Si", 0.1545, 0.4101, 0.8775], ["O", 0.9981, 0.2039, 0.9225], ["O", 0.4824, 0.2588, 0.6843], ["O", 0.5575, 0.9755, 0.8614], ["O", 0.9576, 0.0228, 0.6077], ["Nb", 0.6697, 0.0005, 0.7302], ["O", 0.1741, 0.923, 0.9352], ["N", 0.2733, 0.3941, 0.7723], ["O", 0.6914, 0.405, 0.7538], ["O", 0.0534, 0.5506, 0.6054], ["O", 0.8525, 0.7138, 0.8795], ["Si", 0.3802, 0.2855, 0.7043], ["O", 0.651, 0.446, 0.8733], ["O", 0.7401, 0.8657, 0.9604], ["O", 0.157, 0.3536, 0.9652], ["Si", 0.1583, 0.049, 0.7315], ["O", 0.9029, 0.1556, 0.6497], ["O", 0.0932, 0.5392, 0.6901], ["O", 0.5528, 0.7976, 0.8232], ["N", 0.6007, 0.7815, 0.6022], ["O", 0.0041, 0.2028, 0.7953], ["Nb", 0.7073, 0.713, 0.7545], ["O", 0.7387, 0.4305, 0.7], ["N", 0.6925, 0.0188, 0.9115], ["O", 0.6426, 0.3234, 0.9644], ["Si", 0.8129, 0.1781, 0.6731], ["O", 0.8727, 0.169, 0.9643], ["O", 0.8292, 0.1737, 0.6026], ["O", 0.0798, 0.6357, 0.8019], ["O", 0.518, 0.7808, 0.7043], ["Si", 0.6883, 0.6077, 0.8743], ["O", 0.6046, 0.6667, 0.6495], ["O", 0.6839, 0.6963, 0.7926], ["Si", 0.9665, 0.4864, 0.9152], ["O", 0.663, 0.4374, 0.65], ["O", 0.5208, 0.49, 0.6085], ["N", 0.9228, 0.9663, 0.9024], ["Si", 0.5027, 0.8457, 0.6174], ["O", 0.2243, 0.1454, 0.7047], ["O", 0.9891, 0.4274, 0.9446], ["O", 0.3553, 0.4181, 0.6979], ["O", 0.5326, 0.3362, 0.9194], ["Si", 0.1469, 0.2274, 0.7816], ["Si", 0.1237, 0.7634, 0.9422], ["Nb", 0.185, 0.7979, 0.8147], ["O", 0.2075, 0.1693, 0.9204], ["O", 0.4925, 0.1527, 0.7653], ["Nb", 0.6452, 0.8115, 0.6755], ["O", 0.1409, 0.414, 0.845], ["O", 0.5983, 0.1884, 0.8881], ["N", 0.3557, 0.1739, 0.9622], ["Si", 0.8006, 0.4895, 0.7301], ["O", 0.28, 0.7968, 0.6983], ["N", 0.4676, 0.926, 0.7393], ["Si", 0.5255, 0.3114, 0.7602], ["O", 0.141, 0.0372, 0.8766], ["O", 0.3189, 0.7935, 0.8379], ["O", 0.5326, 0.6063, 0.7439], ["O", 0.503, 0.4621, 0.9628], ["O", 0.5117, 0.9393, 0.9615], ["N", 0.8281, 0.658, 0.7328], ["O", 0.6577, 0.3384, 0.6024], ["Si", 0.1713, 0.6978, 0.6179], ["Si", 0.6458, 0.3442, 0.8976], ["O", 0.4271, 0.9341, 0.9096], ["O", 0.1718, 0.8303, 0.6044], ["Si", 0.585, 0.6705, 0.8193], ["Nb", 0.3204, 0.4617, 0.7347], ["Si", 0.0174, 0.4183, 0.7127], ["O", 0.3312, 0.7133, 0.6088], ["O", 0.8032, 0.4141, 0.9096], ["Si", 0.2014, 0.0758, 0.9458], ["O", 0.8503, 0.2175, 0.8415], ["N", 0.7729, 0.6402, 0.6091], ["Si", 0.3805, 0.9936, 0.7581], ["O", 0.2639, 0.7544, 0.9487], ["O", 0.0514, 0.4554, 0.8924], ["Si", 0.5062, 0.3242, 0.9515], ["O", 0.5122, 0.9805, 0.6033], ["O", 0.0083, 0.9241, 0.7225], ["N", 0.4238, 0.3265, 0.7369], ["O", 0.5065, 0.3731, 0.7889], ["Si", 0.6656, 0.4661, 0.6182], ["O", 0.1067, 0.2943, 0.6084], ["O", 0.4445, 0.7127, 0.8714], ["O", 0.1679, 0.7111, 0.6502], ["Si", 0.915, 0.7788, 0.7067], ["Si", 0.47, 0.8231, 0.848], ["Si", 0.4457, 0.6317, 0.8981], ["Si", 0.3824, 0.7788, 0.7192], ["Si", 0.1353, 0.6964, 0.6821], ["O", 0.0614, 0.0322, 0.9642], ["Si", 0.6458, 0.3353, 0.675], ["O", 0.9134, 0.2808, 0.6959], ["O", 0.7243, 0.0268, 0.69], ["O", 0.5424, 0.8697, 0.6487], ["Si", 0.6341, 0.6668, 0.6177], ["O", 0.2442, 0.2374, 0.8092], ["O", 0.0938, 0.2381, 0.8769], ["Nb", 0.9744, 0.8971, 0.8628], ["O", 0.5849, 0.6181, 0.8967], ["O", 0.0387, 0.7186, 0.9714], ["N", 0.7892, 0.7986, 0.6903], ["O", 0.0143, 0.7343, 0.6897], ["Nb", 0.8222, 0.0028, 0.9304], ["O", 0.0318, 0.6537, 0.9191], ["O", 0.312, 0.6345, 0.7353], ["O", 0.2565, 0.985, 0.7394], ["Si", 0.3757, 0.3892, 0.7983], ["O", 0.3, 0.4826, 0.8946], ["O", 0.1232, 0.3779, 0.7276], ["Si", 0.9536, 0.1633, 0.6176]]}, "definitions": "The barrier for holes is the channel's valence edge less the insulator's, and that for electrons is the insulator's conduction edge less the channel's. By our own rule, the glass's valence edge passes over one filled level for every 20 anions, which in oxides usually puts it 0.2 to 0.7 eV under the highest, and with nitrogen can put it further. Its conduction edge passes over up to as many empty levels that are spread over fewer than ten atoms.", "run_times": ["r²SCAN and HSE06 on the channel's crystal (4 atoms): 11 s on 16 vCPUs (Intel Xeon).", "melt, quench and vibrations of the glass with PET-MAD, 6 runs (120 atoms): 1,281 to 1,448 s each on 4 vCPUs (Intel Xeon).", "r²SCAN relaxation of the glass in the DFT code, 6 runs (120 atoms): 197 to 695 s each on 16 vCPUs (AMD EPYC, Intel Xeon).", "levels of the glass in the DFT code, once with HSE06 and twice with dielectric-dependent PBE0, 6 runs (120 atoms): 261 to 996 s each on 16 vCPUs (AMD EPYC, Intel Xeon).", "melt and quench of the insulator on the channel with PET-MAD, 10 runs (296 atoms): 932 to 1,786 s each on 16 vCPUs (AMD EPYC, Intel Xeon).", "r²SCAN relaxation of the stack in the DFT code, 10 runs (386 atoms): 459 to 1,444 s each on 16 vCPUs (AMD EPYC, Intel Xeon)."]}